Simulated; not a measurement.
{"formula": "SrN2", "space_group": "P4_2/mnm", "property": "orbital make-up of the electronic states", "method": {"name": "r²SCAN, with Löwdin's projections of the states", "program": "our DFT code", "known_error": "In our tests on 61 crystals, our DFT code and VASP agreed within 0.05 eV on a centre and 1 point on a share nine times in ten, but another choice of orbitals often changes a share by 10 to 60% of itself, and typically moves a centre by 0.1 eV, or by 0.3 for an early metal's d and 0.7 for a metal's p."}, "notes": ["Our DFT code projects the states on free atoms' orbitals, made orthogonal by Löwdin's method, and our own script averages over energy, so counts and shares are approximate.", "A shell's centre is the mean energy of the middle 80% of its filled states, over all its element's atoms, and its marks are the means around their 10% and 90% points. Its count includes its share of the bonds, so a formally empty shell has one too.", "What a shell has below the lowest energy that is counted, as in the 2s bands of N, O and F, is left out, so its count can be short.", "Energies are from the valence-band top, and states are counted down to −12 eV. A shell may have gaps between its marks, so its centre is a mean and needn't be a level. Weight in a distant band can pull a mark far out, and the centre too.", "The shares of the highest filled and the lowest empty state are means over any states that are degenerate with them. Those within 0.3 eV can differ, since a flatter band nearby can outweigh that state.", "The rest of the states lies in shells that aren't named, such as most elements' outer s, or in no orbital, as between the atoms. Most metals' empty p shells aren't projected on, so their neighbours' counts and shares take in part of that weight.", "The empty d shell of Sr is projected on for the shares, and not for the counts.", "The d shell of Sr is wide enough to take in part of the neighbours' states, so its weight in the filled states can be too high.", "The remaining notes are on the crystal's structure and ground state.", "r²SCAN makes azides too stable beside N₂. So an azide can seem stable though the real one would release energy by giving off N₂.", "r²SCAN can choose the wrong magnetic order, or give one to a crystal that really has none."], "caution": "The crystal's structure or ground state is in some doubt; see the notes after the results.", "values": {"filled_shells": {"N 2p": {"electrons_per_atom": 3.8, "centre_eV": -5.6, "lower_mark_eV": -8.5, "upper_mark_eV": -0.7}}, "shares_within_0.3_eV_of_the_valence_band_top_percent": {"N 2p": 85, "Sr 4d": 11, "the rest": 4}, "shares_within_0.3_eV_of_the_conduction_band_bottom_percent": {"N 2p": 62, "Sr 4d": 36, "the rest": 2}, "shares_of_the_highest_filled_state_percent": {"N 2p": 91, "Sr 4d": 4, "the rest": 5}, "shares_of_the_lowest_empty_state_percent": {"N 2p": 55, "Sr 4d": 43, "the rest": 2}}, "structure": {"cell": {"a": 4.357, "c": 5.277}, "sites": [["Sr", "2a", 0, 0, 0], ["N", "4f", 0.399, 0.399, 0]], "relaxed_in": "r²SCAN", "starting_structure": "a calculated one from the Open Quantum Materials Database"}, "ground_state": {"method": "r²SCAN", "program": "our DFT code", "energy_above_hull_meV_per_atom": 60, "magnetic_order": "antiferromagnetic"}, "notes_on_the_results": {"notes": ["The remaining notes are on the crystal's structure and ground state.", "The crystal lies 60 meV per atom above another structure of this formula, a measured one (COD 1534678) in space group I4/mmm.", "In r²SCAN, a gap as narrow as this crystal's is often half the real one, or less."]}, "run_times": {"this_property": ["Our DFT code, r²SCAN single point with density of states, 2 runs (12 atoms, 6×6×6 k-mesh, 11×11×11 k-mesh for the density of states, spin-polarised): 58 to 73 s each on 16 vCPUs (Intel Xeon).", "Of these, the runs added for the analysis of the shells (methods run: r²SCAN) used 15 vCPU-minutes.", "Of these, the runs added for the analysis of the band edges (methods run: r²SCAN) used 19 vCPU-minutes.", "A calculation may also rest on runs that weren't added for it."]}}